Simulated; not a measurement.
{"material": "amorphous In₅₅Zn₃₉Ga₆ oxide", "family": "amorphous oxide semiconductors", "design": {"base": "In", "second": "Ga", "second_percent": 6, "third": "Zn", "third_percent": 39, "fourth": null, "fourth_percent": 0}, "nominal_atomic_percent": {"Ga": 2.6, "In": 23.86, "O": 56.62, "Zn": 16.92}, "method": "One cell of this glass, which learned potentials quenched from the melt and DFT then relaxed. One cell's values scatter about the glass's. Springs kept the hot anions from pairing. So fast a quench leaves more disorder than a real glass has, and the composition may really crystallise or unmix. VASP then calculated the cells in r²SCAN+rVV10 at one k-point, without spin. A cell counts as relaxed if no force is over 0.15 eV/Å. A learned potential proposes how the ions follow a strain or a field, and directions in which it slides are pinned. That can leave one cell's modulus a fifth too high. The moduli are Voigt's averages, an upper bound. Neighbours are counted within 1.32 times the cation's usual distance to its three nearest anions, and their means are over the cations. The mean bond length averages each kind of bond's median. The formation energy is from the elements' crystals and molecules, whose runs had their own cutoff and k-meshes, with no correction. The electrons' responses are plain r²SCAN's. ε∞ is from our DFT code, by perturbation theory on a 3×3×3 mesh, with the cells as VASP had relaxed them. The ions' part of κ is VASP's, with Born charges from a finite field at one k-point. The spectrum is VASP's, of independent electrons on a 3×3×3 mesh, with the empty bands raised by HSE06's shift. Tauc's line is fitted where α is 30,000 to 200,000 per cm, and no gap is given where it ends well below the cells' lowest transitions. The index is at 633 nm, from our DFT code's ε∞, with that spectrum's dispersion.", "check_against_measurements": {"summary": "Against measurements on dense films and bulk glasses of oxides and oxynitrides, this method's mean error, and its root-mean-square error in a change, were: density 1% low and 5% (45 cases); Young's modulus 18% low and 21% (29 cases); index 1% high and 3% (34 cases); dielectric constant κ 3% low and 37% (76 cases); Tauc gap 13% low and 23% (31 cases, and 1 with no value). Over amorphous materials of all sorts, they were 1% high and 2% for 50 bond lengths, and 1% high and 13% for 53 coordination numbers. No formation energy or thermal conductivity was compared. Those cases had ε∞ from VASP's finite field at one k-point, so the index and κ with our DFT code's ε∞ haven't been compared with measurements.", "properties": {"density": {"bar": "met", "least_change_taken_as_resolved": "12%"}, "Young's modulus": {"bar": "missed, with an error in a change of 21% (23% among films), against a bar of 11% and 64% for predicting no change", "least_change_taken_as_resolved": "26%"}, "refractive index": {"bar": "missed, with an error in a change of 4.1% among films, against a bar of 3.5% and 19% for predicting no change", "least_change_taken_as_resolved": "7%"}, "dielectric constant κ": {"bar": "missed, with an error in a change of 37% (45% among films), against a bar of 15% and 90% for predicting no change", "least_change_taken_as_resolved": "57%"}, "mean bond length": {"bar": "missed, with an error in a change of 2.7% among films, against a bar of 2% and 22% for predicting no change", "least_change_taken_as_resolved": "4%"}, "mean coordination number": {"bar": "missed, with an error in a change of 13% (15% among films), against a bar of 10% and 69% for predicting no change", "least_change_taken_as_resolved": "17%"}}}, "atoms_in_the_cell": {"Ga": 3, "In": 23, "O": 56, "Zn": 17}, "density_g_per_cm3": 6.444, "youngs_modulus_gpa": 104.76, "mean_coordination": 5.163, "mean_bond_length_angstrom": 2.101, "formation_energy_ev_per_atom": -1.712, "static_dielectric_constant": 16.649, "refractive_index": 2.191, "bulk_modulus_gpa": 117.982, "shear_modulus_gpa": 38.742, "electronic_dielectric_constant": 4.48, "hse06_gap_between_levels_at_gamma_ev": 2.042, "failures": [], "structure_from_the_learned_potential": {"cubic_cell_side_angstrom": 10.815, "positions_angstrom": {"Ga": [[9.85, 0.657, 4.267], [0.663, 8.763, 3.949], [5.695, 7.731, 4.582]], "In": [[4.986, 5.507, 7.153], [9.745, 4.027, 9.898], [7.331, 3.363, 4.91], [9.423, 0.924, 8.275], [4.358, 2.257, 5.852], [10.733, 6.299, 1.453], [2.593, 5.834, 4.355], [8.028, 6.404, 6.834], [1.888, 0.739, 2.356], [4.324, 9.793, 7.657], [6.892, 0.214, 5.843], [1.486, 0.456, 6.285], [9.893, 3.299, 2.257], [1.429, 10.052, 9.306], [7.619, 9.438, 9.115], [10.056, 9.741, 1.039], [1.888, 7.692, 7.055], [4.992, 2.82, 2.722], [2.488, 8.575, 1.093], [2.29, 3.883, 1.347], [1.659, 2.949, 4.694], [5.02, 6.737, 1.858], [4.959, 4.454, 10.408]], "O": [[8.239, 10.423, 4.335], [5.909, 1.694, 4.495], [8.359, 3.51, 0.845], [2.755, 9.558, 6.277], [2.238, 9.404, 3.065], [3.352, 2.005, 1.645], [6.486, 4.23, 3.261], [1.073, 6.238, 8.468], [0.999, 2.705, 2.758], [0.687, 0.872, 8.207], [2.477, 2.529, 6.768], [4.128, 7.14, 3.731], [6.134, 6.795, 6.067], [6.553, 0.18, 10.034], [9.527, 10.243, 9.875], [10.634, 0.248, 2.611], [5.379, 9.486, 5.15], [0.007, 3.596, 8.118], [0.312, 4.14, 0.63], [3.572, 3.745, 4.312], [0.051, 10.029, 5.18], [8.092, 2.079, 6.592], [8.518, 2.416, 9.302], [6.205, 1.349, 1.629], [5.834, 2.825, 9.598], [4.726, 8.812, 0.948], [8.759, 2.14, 3.605], [0.481, 8.002, 0.249], [2.794, 3.807, 9.968], [6.746, 7.464, 3.108], [3.031, 5.911, 6.488], [3.215, 0.584, 8.945], [4.419, 5.941, 9.061], [0.758, 4.725, 5.305], [8.34, 10.223, 7.249], [9.099, 7.518, 5.43], [10.793, 1.803, 5.465], [1.516, 10.399, 0.54], [9.426, 5.332, 2.834], [1.168, 7.369, 5.012], [4.336, 4.58, 1.561], [2.928, 8.587, 8.842], [2.751, 0.924, 4.53], [5.734, 3.691, 6.525], [6.451, 5.907, 0.491], [5.317, 0.765, 7.16], [7.189, 5.157, 8.324], [9.466, 6.029, 10.491], [5.749, 8.618, 8.61], [3.243, 6.798, 0.385], [1.673, 5.665, 2.474], [7.978, 9.826, 1.65], [0.283, 8.814, 7.903], [10.2, 8.207, 2.723], [8.765, 4.704, 5.735], [8.513, 7.605, 8.585]], "Zn": [[9.829, 3.245, 6.48], [4.992, 1.134, 9.319], [9.714, 8.986, 6.506], [7.631, 6.306, 9.848], [7.069, 3.182, 8.023], [4.514, 7.822, 9.882], [7.261, 2.028, 0.048], [3.605, 9.867, 4.467], [2.185, 2.361, 8.753], [7.592, 5.062, 1.94], [2.465, 5.788, 9.678], [10.436, 7.396, 9.277], [6.082, 10.188, 0.969], [10.059, 5.917, 4.66], [1.308, 4.755, 7.202], [8.289, 8.599, 3.283], [7.55, 0.72, 2.796]]}}, "structure_relaxed_by_dft": {"cubic_cell_side_angstrom": 10.777, "positions_angstrom": {"Ga": [[9.812, 0.664, 4.253], [0.677, 8.715, 3.928], [5.699, 7.696, 4.544]], "In": [[4.993, 5.477, 7.136], [9.693, 4.021, 9.869], [7.312, 3.361, 4.9], [9.39, 0.958, 8.198], [4.329, 2.251, 5.839], [10.697, 6.295, 1.434], [2.594, 5.805, 4.343], [8.009, 6.396, 6.784], [1.87, 0.739, 2.345], [4.28, 9.766, 7.691], [6.858, 0.216, 5.82], [1.488, 0.42, 6.269], [9.838, 3.299, 2.257], [1.353, 9.982, 9.289], [7.6, 9.412, 9.074], [9.998, 9.709, 1.03], [1.891, 7.629, 7.036], [4.987, 2.814, 2.718], [2.49, 8.557, 1.07], [2.278, 3.872, 1.357], [1.647, 2.935, 4.681], [4.981, 6.704, 1.851], [4.932, 4.439, 10.375]], "O": [[8.217, 10.373, 4.326], [5.89, 1.686, 4.477], [8.311, 3.528, 0.853], [2.775, 9.482, 6.249], [2.239, 9.387, 3.047], [3.344, 1.99, 1.66], [6.449, 4.242, 3.271], [1.059, 6.177, 8.418], [0.985, 2.7, 2.75], [0.687, 0.849, 8.162], [2.471, 2.632, 6.785], [4.099, 7.149, 3.72], [6.111, 6.786, 6.052], [6.524, 0.177, 9.982], [9.52, 10.218, 9.818], [10.573, 0.281, 2.576], [5.416, 9.472, 5.045], [0.018, 3.544, 8.131], [0.307, 4.143, 0.631], [3.554, 3.742, 4.283], [0.068, 9.993, 5.144], [8.094, 2.072, 6.571], [8.488, 2.396, 9.291], [6.179, 1.341, 1.623], [5.814, 2.823, 9.566], [4.7, 8.78, 0.947], [8.711, 2.147, 3.607], [0.491, 7.989, 0.201], [2.775, 3.784, 9.951], [6.753, 7.347, 3.069], [3.048, 5.889, 6.456], [3.183, 0.567, 8.921], [4.383, 5.912, 9.024], [0.739, 4.684, 5.321], [8.3, 10.188, 7.214], [9.023, 7.53, 5.332], [10.763, 1.789, 5.467], [1.502, 10.379, 0.544], [9.401, 5.332, 2.826], [1.137, 7.308, 5.0], [4.32, 4.562, 1.571], [2.892, 8.538, 8.846], [2.757, 0.927, 4.566], [5.724, 3.666, 6.494], [6.409, 5.905, 0.476], [5.278, 0.758, 7.135], [7.174, 5.135, 8.276], [9.418, 6.027, 10.46], [5.734, 8.575, 8.567], [3.216, 6.75, 0.409], [1.658, 5.658, 2.478], [7.937, 9.767, 1.648], [0.282, 8.767, 7.834], [10.183, 8.177, 2.679], [8.74, 4.715, 5.706], [8.484, 7.58, 8.525]], "Zn": [[9.845, 3.294, 6.444], [4.959, 1.148, 9.292], [9.669, 8.96, 6.455], [7.586, 6.294, 9.803], [7.056, 3.158, 7.998], [4.515, 7.765, 9.848], [7.244, 2.022, 0.063], [3.616, 9.808, 4.44], [2.132, 2.339, 8.755], [7.555, 5.118, 1.973], [2.433, 5.769, 9.662], [10.392, 7.349, 9.215], [6.052, 10.152, 0.958], [10.059, 5.92, 4.632], [1.411, 4.644, 7.201], [8.276, 8.525, 3.323], [7.511, 0.697, 2.801]]}}, "run_times": ["r²SCAN response to a field in our DFT code, 4 runs (97 to 99 atoms): 29 to 31 s each on one H100."]}